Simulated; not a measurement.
{"formula": "La2NI3", "space_group": "C2/m", "property": "effective masses", "method": {"name": "r²SCAN+rVV10 without spin–orbit coupling or phonons, as the bare bands' conductivity masses, averaged over each edge's carriers at 300 K", "program": "The DFT code and BoltzTraP2 26.3.1", "known_error": "We have no test on bands as narrow as its holes', whose masses depend strongly on the functional, and whose real carriers often hop as small polarons, while in our tests the electrons' masses of 12 semiconductors were 8% off HSE06's."}, "notes": ["A carrier's mass is the harmonic mean over directions.", "The distance to the next band is the least at one k-point, among the states within 0.1 eV of the edge.", "Spin–orbit coupling on its heavy atoms can change the masses markedly.", "Coordinates of k are in the reciprocal axes of the conventional cell.", "The remaining notes are on the crystal's structure and ground state.", "The gap of a halide in r²SCAN+rVV10 is typically 25 to 35% too narrow, by our tests.", "With spin–orbit coupling a gap in r²SCAN+rVV10 is usually too narrow, so it needn't be nearer the real one than the gap without."], "caution": "Some of these results are doubtful; see the notes after them.", "values": {"electron_mass_mₑ": 1.4, "electron_masses_by_direction_mₑ": {"along b": 0.83, "at 19° from a": 1.8, "at 19° from the normal to the ab plane": 3.0}, "electron_mass_within_layers_mₑ": 1.3, "electron_density_of_states_mass_mₑ": 1.4, "effective_density_of_conduction_states_at_300_K_per_cm3": 4.1e+19, "conduction_bottom_at": "zone-boundary point k = (1, 0, 0)", "distance_to_the_next_conduction_band_eV": 1.11, "hole_mass_mₑ": 3.0, "hole_masses_by_direction_mₑ": {"along b": 1.4, "at 25° from [101]": 5.8, "at 3° from [10−1]": 14}, "hole_mass_within_layers_mₑ": 2.2, "hole_density_of_states_mass_mₑ": 8.1, "effective_density_of_valence_states_at_300_K_per_cm3": 5.8e+20, "valence_top_at": "near k = (0, 0.5, 0.33)", "distance_to_the_next_valence_band_eV": 0.02}, "structure": {"cell": {"a": 18.654, "b": 4.188, "c": 12.061, "beta": 120.65}, "sites": [["La", "4i", 0.0777, 0, 0.4548], ["La", "4i", 0.37, 0, 0.2221], ["N", "4i", 0.069, 0, 0.646], ["I", "4i", 0.1609, 0, 0.014], ["I", "4i", 0.2708, 0, 0.379], ["I", "4i", 0.4518, 0, 0.7718]], "relaxed_in": "r²SCAN+rVV10", "starting_structure": "a calculated one from the Open Quantum Materials Database"}, "ground_state": {"method": "r²SCAN+rVV10", "program": "dft", "energy_above_hull_meV_per_atom": 55, "magnetic_order": "none"}, "notes_on_the_results": {"notes": ["HSE06 puts the valence top near k = (0.94, 0.02, −0.39), so the holes' masses may differ from these.", "The remaining notes are on the crystal's structure and ground state.", "The crystal lies 55 meV per atom above another structure of this formula, one built by analogy with a form of Gd₂NBr₃, in space group P-1."]}, "run_times": {"this_property": ["r²SCAN+rVV10 single point with band energies, 5 runs (12 atoms, 24 k-points): from 6 s (bands at 43 k-points) to 20 s (bands at 320 k-points) on 16 vCPUs (AMD EPYC), summing to 79 s.", "r²SCAN+rVV10 single point with band energies (12 atoms, 24 k-points, bands at 1 k-point): 16 s on 4 vCPUs (Intel Xeon).", "BoltzTraP2, band interpolation and Boltzmann transport (12 atoms, 7 bands, 567 irreducible k-points): 5 s on 4 vCPUs (AMD EPYC).", "Together these used 22 vCPU-minutes."]}}